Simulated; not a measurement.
{"material": "amorphous SiO₂/largely crystalline HfO₂ with an oxide layer of 75% Gd and 25% B", "family": "dipole layers between amorphous silica and largely crystalline hafnia", "design": {"dopant": "B", "codopant": "Gd", "share": 75}, "added_cations_1e14_per_cm2": {"B": 1.81, "Gd": 5.44}, "method": "Learned potentials made this structure. NEP89 quenched the two films, and PET-MAD relaxed them, and then, with every mass set to 25 u, melted the middle of the stack at 5000 K, held it at 3200 K for 4.5 ps, cooled it to 1400 K in 9 ps and then to 100 K, and relaxed it. r²SCAN in VASP at 420 eV (PAW, Γ point, dipole correction) then relaxed it for up to 12 steps, towards 0.12 eV/Å. Atoms tagged 0 stayed where the potentials put them, and those tagged 2 moved as one body. A threshold shift is the vacuum step of a blank, which is the same stack with a layer of HfO₂, less this stack's. The learned potential is poor for open 4f shells, so it melted Y in place of Gd, and only the DFT relaxation tells the two apart. There Gd is trivalent, with its 4f electrons held in the core, so their levels are left out of the gap. Our DFT code has no PAW file of Eu, Gd or Yb with 4f in the core, so VASP calculated these cells. The undoped ones are our DFT code's.", "check_against_measurements": "This method missed its check: for six elements, differences between mean shifts were 0.32 V off, where 0.25 was allowed and predicting no change gives 0.44. That supports a large change's direction, and not its size. The other quantities are unchecked. No measured shift was compared for B. Measured with Gd alone, in other stacks: about −0.35 V from a cap of unknown dose, though +0.11 V without the gate's silicon overlayer (Caraveo-Frescas et al., Applied Physics Letters, 2012).", "limits": "There is no silicon channel, gate metal or fixed charge, and the layer was put at the interface by hand. The potentials have no explicit long-range electrostatics. PET-MAD's energies favour large dipoles more than r²SCAN's do, so it probably exaggerates differences between layers. The slab's free faces can set its gap. The melt's height is fixed by an assumed volume for each oxide, which the added thickness mostly repeats.", "note": "This is one small glass. Its step scatters from glass to glass by 0.6 to 1.2 V, depending on the layer, so only the mean of many is a prediction. A state's shares are of its weight inside VASP's PAW spheres, and another division would give other shares.", "zero_of_the_shifts": "The blank only adds HfO₂ to HfO₂, which should shift nothing, yet its vacuum step lies 0.26 ± 0.05 V from that of the stack with no layer, for an unknown cause. So the zero of these shifts is unsure by about that much, and those from the blank were mostly more negative than the measured ones.", "threshold_shift_of_all_cells_V": {"mean": -0.361, "standard_error": 0.087, "cells": 128, "mean_from_the_stack_with_no_layer": -0.096}, "r2SCAN": {"vacuum_step_hafnia_less_silica_eV": -0.422, "slab_gap_eV": 4.181, "highest_filled_state_shares": {"O": 0.95, "Si": 0.0, "Hf": 0.05, "Gd": 0.0, "B": 0.0}, "lowest_empty_state_shares": {"O": 0.2, "Si": 0.0, "Hf": 0.77, "Gd": 0.03, "B": 0.0}, "threshold_shift_V": -1.006, "largest_force_left_eV_per_angstrom": 0.177, "dopants": {"B": {"effective_coordination_number": 2.98, "oxygen_bond_angstrom": 1.37, "share_of_its_oxygens_on_Si": 0.0, "share_of_its_oxygens_on_Hf": 0.67}, "Gd": {"effective_coordination_number": 5.45, "oxygen_bond_angstrom": 2.314, "share_of_its_oxygens_on_Si": 0.36, "share_of_its_oxygens_on_Hf": 0.71}}, "Si_O_Si_bridges": 41, "oxygens_on_one_Si": 15, "O_O_bonds": 0}, "structure_from_the_learned_potentials": {"cell_angstrom": [10.5, 10.5, 29.0], "elements": "O Si Si Si O O O Si O O O Si Si O Si O Si Si Si O Si O O Si O O O Si Si O O O O O Si O O Si O O Si O O O O Si O O Si O O O O Si O Si O O O Si Si O O Si O O O O O O O O O O O O O O O Hf O O O Hf O O O Hf O O Hf O Hf O O O O Hf O O O Hf O O Hf O O Hf Hf Hf O O O Hf O Hf O O O O O Hf Hf Hf Hf O O O Hf Hf O O Hf O O O Hf Hf Hf O Hf O O O O O O O Gd Gd O Gd Gd O O O B O Gd B O O O Gd", "tags": "00111100000110111001000110100110001110100111110011010100111110001101111012212111111212121221211121122221122121122121221212122111122212221121222111111111111111111111", "positions_angstrom": [[3.377, 3.662, 5.861], [4.443, 4.417, 6.845], [7.29, 6.762, 8.939], [2.177, 1.472, 10.852], [5.892, 5.444, 12.792], [1.294, 8.107, 13.163], [4.053, 10.207, 8.31], [3.452, 9.07, 7.307], [10.32, 10.194, 5.674], [0.429, 7.787, 6.958], [9.6, 4.135, 7.172], [2.674, 7.182, 17.203], [4.635, 0.391, 9.631], [0.727, 4.237, 5.217], [6.454, 5.032, 11.322], [5.011, 1.922, 9.312], [2.547, 7.822, 14.167], [1.226, 7.245, 8.306], [0.24, 4.218, 8.291], [7.561, 8.297, 15.573], [5.361, 7.169, 6.789], [0.87, 9.965, 8.129], [9.397, 2.346, 5.184], [9.66, 8.45, 10.149], [9.75, 4.627, 17.633], [4.699, 8.564, 6.403], [8.276, 1.843, 10.674], [9.644, 3.925, 5.586], [10.428, 0.563, 8.804], [3.286, 8.711, 17.028], [9.547, 10.087, 9.83], [4.219, 6.012, 6.722], [7.773, 5.666, 7.817], [6.551, 6.678, 5.797], [10.166, 8.036, 13.292], [5.252, 4.163, 10.703], [9.955, 3.826, 9.687], [0.819, 9.331, 6.629], [7.792, 10.305, 12.103], [2.749, 7.837, 8.144], [1.814, 3.294, 6.064], [8.486, 7.795, 9.254], [0.879, 1.383, 9.842], [1.955, 7.108, 15.562], [3.622, 6.74, 13.536], [6.951, 6.874, 16.051], [6.019, 4.172, 6.452], [0.948, 5.666, 8.402], [6.971, 0.847, 11.185], [6.095, 10.39, 10.154], [9.992, 1.498, 7.551], [9.596, 8.136, 11.744], [1.41, 1.772, 5.653], [4.297, 3.274, 9.778], [2.364, 9.515, 6.178], [7.235, 5.285, 6.307], [3.267, 9.211, 14.466], [2.905, 2.936, 10.577], [0.578, 7.849, 9.665], [9.079, 3.294, 10.986], [5.264, 6.757, 13.594], [4.112, 3.984, 8.37], [5.928, 7.349, 8.317], [10.37, 1.303, 5.97], [6.807, 6.268, 10.386], [10.05, 3.017, 12.244], [1.483, 3.366, 7.662], [5.906, 8.128, 13.167], [3.348, 0.36, 10.635], [7.861, 4.252, 11.462], [3.144, 7.379, 18.875], [8.346, 4.826, 5.191], [0.61, 10.085, 16.121], [3.365, 5.317, 21.999], [10.364, 0.066, 21.996], [7.828, 1.624, 14.075], [6.864, 7.844, 21.808], [5.08, 6.255, 20.239], [5.643, 6.408, 15.168], [10.342, 6.015, 16.076], [8.666, 6.977, 20.028], [1.954, 3.847, 19.303], [1.231, 6.407, 17.72], [10.365, 3.843, 23.384], [8.973, 9.884, 18.301], [8.613, 2.549, 23.756], [6.474, 7.06, 17.56], [1.614, 1.18, 22.278], [4.511, 3.877, 19.378], [5.113, 7.802, 23.764], [3.365, 3.842, 23.381], [8.094, 5.694, 15.98], [5.116, 1.179, 22.278], [0.898, 9.114, 19.368], [1.432, 6.268, 20.275], [7.194, 4.943, 19.018], [3.363, 2.59, 21.795], [6.338, 3.44, 19.947], [5.172, 1.448, 20.141], [1.618, 4.989, 23.815], [3.364, 0.064, 21.993], [8.614, 6.435, 22.296], [1.614, 2.549, 23.749], [8.627, 2.675, 16.07], [0.928, 3.498, 17.619], [8.615, 10.246, 23.812], [10.365, 5.319, 22.003], [4.062, 4.181, 16.154], [10.363, 9.099, 23.391], [6.7, 7.168, 19.496], [5.957, 3.695, 16.099], [5.114, 2.548, 23.75], [10.357, 2.594, 21.797], [3.594, 10.446, 16.004], [5.115, 4.988, 23.814], [0.035, 7.349, 19.302], [10.355, 7.846, 21.81], [8.612, 7.803, 23.77], [3.742, 0.542, 18.059], [6.863, 2.592, 21.796], [5.223, 0.643, 15.071], [8.614, 1.182, 22.281], [7.761, 4.021, 17.215], [5.116, 6.431, 22.292], [6.866, 3.841, 23.384], [5.796, 9.01, 19.421], [1.844, 1.018, 20.129], [3.679, 3.506, 14.332], [3.34, 2.156, 19.269], [3.364, 9.097, 23.388], [6.866, 5.317, 22.0], [1.616, 10.244, 23.809], [10.407, 0.422, 19.437], [5.113, 10.244, 23.81], [1.612, 7.803, 23.762], [8.616, 4.99, 23.816], [9.268, 9.323, 16.376], [3.21, 5.523, 19.58], [6.864, 9.097, 23.39], [3.618, 5.788, 17.229], [1.614, 6.432, 22.292], [6.865, 0.064, 21.996], [3.362, 7.842, 21.807], [8.655, 1.043, 20.218], [9.691, 7.568, 17.263], [1.031, 4.296, 15.675], [9.897, 6.75, 14.236], [2.157, 1.228, 15.367], [9.704, 0.811, 12.639], [7.008, 0.288, 19.002], [7.971, 0.366, 16.022], [5.732, 2.541, 13.99], [1.509, 2.948, 13.88], [3.039, 2.934, 17.258], [9.497, 9.352, 14.022], [0.013, 1.398, 14.612], [0.882, 0.69, 15.392], [0.265, 1.739, 18.008], [3.485, 9.34, 19.514], [8.225, 1.582, 15.402], [7.03, 2.446, 18.417], [1.588, 1.331, 12.334], [5.924, 1.692, 12.069], [6.87, 9.807, 14.06]]}, "structure_after_r2SCAN": {"cell_angstrom": [10.5, 10.5, 29.0], "elements": "O Si Si Si O O O Si O O O Si Si O Si O Si Si Si O Si O O Si O O O Si Si O O O O O Si O O Si O O Si O O O O Si O O Si O O O O Si O Si O O O Si Si O O Si O O O O O O O O O O O O O O O Hf O O O Hf O O O Hf O O Hf O Hf O O O O Hf O O O Hf O O Hf O O Hf Hf Hf O O O Hf O Hf O O O O O Hf Hf Hf Hf O O O Hf Hf O O Hf O O O Hf Hf Hf O Hf O O O O O O O Gd Gd O Gd Gd O O O B O Gd B O O O Gd", "tags": "00111100000110111001000110100110001110100111110011010100111110001101111012212111111212121221211121122221122121122121221212122111122212221121222111111111111111111111", "positions_angstrom": [[3.377, 3.662, 5.861], [4.443, 4.417, 6.845], [7.294, 6.765, 8.933], [2.224, 1.432, 10.84], [5.938, 5.4, 12.77], [1.433, 8.168, 13.053], [4.053, 10.207, 8.31], [3.452, 9.07, 7.307], [10.32, 10.194, 5.674], [0.429, 7.787, 6.958], [9.6, 4.135, 7.172], [2.784, 7.242, 17.078], [4.688, 0.374, 9.612], [0.727, 4.237, 5.217], [6.486, 4.997, 11.299], [5.031, 1.908, 9.272], [2.684, 7.887, 14.062], [1.226, 7.245, 8.306], [0.24, 4.218, 8.291], [7.698, 8.371, 15.408], [5.361, 7.169, 6.789], [0.87, 9.965, 8.129], [9.397, 2.346, 5.184], [9.661, 8.463, 10.133], [9.85, 4.687, 17.505], [4.699, 8.564, 6.403], [8.327, 1.836, 10.615], [9.644, 3.925, 5.586], [10.428, 0.563, 8.804], [3.316, 8.811, 16.941], [9.533, 10.088, 9.796], [4.219, 6.012, 6.722], [7.773, 5.666, 7.817], [6.551, 6.678, 5.797], [10.31, 8.051, 13.23], [5.292, 4.114, 10.694], [9.962, 3.834, 9.674], [0.819, 9.331, 6.629], [7.873, 10.252, 12.017], [2.749, 7.837, 8.144], [1.814, 3.294, 6.064], [8.483, 7.798, 9.251], [0.911, 1.35, 9.842], [2.056, 7.192, 15.444], [3.716, 6.774, 13.421], [7.083, 6.963, 15.92], [6.019, 4.172, 6.452], [0.948, 5.666, 8.402], [7.056, 0.799, 11.112], [6.179, 10.378, 10.046], [9.992, 1.498, 7.551], [9.659, 8.159, 11.722], [1.41, 1.772, 5.653], [4.319, 3.252, 9.763], [2.364, 9.515, 6.178], [7.235, 5.285, 6.307], [3.479, 9.242, 14.364], [2.936, 2.905, 10.566], [0.577, 7.857, 9.653], [9.11, 3.282, 10.967], [5.354, 6.789, 13.48], [4.112, 3.984, 8.37], [5.928, 7.349, 8.317], [10.37, 1.303, 5.97], [6.833, 6.225, 10.363], [10.111, 3.036, 12.198], [1.483, 3.366, 7.662], [6.006, 8.111, 12.925], [3.418, 0.34, 10.638], [7.875, 4.202, 11.471], [3.302, 7.396, 18.728], [8.346, 4.826, 5.191], [0.744, 10.163, 16.076], [3.514, 5.357, 21.816], [10.513, 0.106, 21.813], [7.938, 1.562, 13.978], [7.013, 7.884, 21.626], [5.239, 6.294, 20.078], [5.759, 6.541, 15.053], [10.463, 6.059, 15.976], [8.814, 7.005, 19.877], [2.11, 3.91, 19.22], [1.344, 6.451, 17.597], [10.514, 3.883, 23.202], [9.156, 9.899, 18.185], [8.762, 2.589, 23.573], [6.624, 7.181, 17.428], [1.763, 1.219, 22.095], [4.656, 3.939, 19.157], [5.262, 7.841, 23.581], [3.514, 3.881, 23.198], [8.206, 5.772, 15.853], [5.265, 1.218, 22.096], [1.049, 9.164, 19.236], [1.578, 6.337, 20.112], [7.3, 5.032, 18.862], [3.512, 2.63, 21.612], [6.464, 3.524, 19.796], [5.312, 1.538, 19.984], [1.767, 5.029, 23.632], [3.513, 0.103, 21.81], [8.763, 6.475, 22.113], [1.763, 2.589, 23.566], [8.659, 2.761, 15.906], [1.042, 3.592, 17.569], [8.764, 10.286, 23.629], [10.514, 5.359, 21.82], [4.133, 4.207, 16.072], [10.512, 9.138, 23.208], [6.85, 7.236, 19.362], [6.04, 3.813, 16.02], [5.263, 2.588, 23.568], [10.506, 2.634, 21.614], [3.679, 10.524, 15.912], [5.264, 5.028, 23.631], [0.178, 7.416, 19.174], [10.504, 7.885, 21.627], [8.761, 7.842, 23.588], [3.94, 0.632, 17.901], [7.012, 2.632, 21.613], [5.297, 0.757, 15.001], [8.763, 1.222, 22.098], [7.871, 4.111, 17.088], [5.266, 6.47, 22.109], [7.015, 3.881, 23.201], [5.946, 9.066, 19.272], [1.996, 1.066, 19.96], [3.778, 3.559, 14.246], [3.492, 2.215, 19.136], [3.514, 9.137, 23.205], [7.015, 5.357, 21.818], [1.765, 10.284, 23.626], [10.55, 0.467, 19.302], [5.262, 10.284, 23.627], [1.761, 7.842, 23.58], [8.765, 5.03, 23.633], [9.4, 9.38, 16.25], [3.369, 5.574, 19.465], [7.014, 9.136, 23.207], [3.732, 5.856, 17.032], [1.764, 6.471, 22.11], [7.014, 0.104, 21.813], [3.511, 7.882, 21.624], [8.794, 1.086, 20.047], [9.835, 7.641, 17.109], [1.162, 4.361, 15.61], [10.047, 6.738, 14.119], [2.268, 1.287, 15.237], [9.792, 0.793, 12.616], [7.164, 0.353, 18.727], [8.06, 0.425, 16.017], [5.862, 2.654, 13.886], [1.585, 3.04, 13.794], [3.093, 2.966, 17.154], [9.702, 9.375, 13.99], [0.084, 1.472, 14.591], [0.985, 0.766, 15.335], [0.367, 1.836, 17.912], [3.616, 9.396, 19.378], [8.313, 1.608, 15.319], [7.18, 2.555, 18.283], [1.642, 1.293, 12.319], [5.99, 1.591, 12.019], [6.813, 9.84, 13.948]]}, "run_times": ["melt and quench of 2 cells with the learned potential PET-MAD, 64 runs (164 atoms): 2,567 to 9,556 s each on 4 vCPUs (AMD EPYC, Intel Xeon).", "r²SCAN relaxation in VASP, 128 runs (164 atoms): 756 to 5,720 s each on 16 vCPUs (AMD EPYC, Intel Xeon).", "HSE06 single point in VASP, 4 runs (164 atoms): 1,456 to 2,248 s each on 16 vCPUs (AMD EPYC, Intel Xeon)."]}